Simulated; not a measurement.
{"material": "amorphous SiO₂/largely crystalline HfO₂ with an oxide layer of 50% La and 50% Zr", "family": "dipole layers between amorphous silica and largely crystalline hafnia", "design": {"dopant": "Zr", "codopant": "La", "share": 50}, "added_cations_1e14_per_cm2": {"La": 3.63, "Zr": 3.63}, "method": "Learned potentials made this structure. NEP89 quenched the two films, and PET-MAD relaxed them, and then, with every mass set to 25 u, melted the middle of the stack at 5000 K, held it at 3200 K for 4.5 ps, cooled it to 1400 K in 9 ps and then to 100 K, and relaxed it. r²SCAN at 500 eV (PAW, Γ point, dipole correction) then relaxed it for up to 12 steps, towards 0.12 eV/Å. Atoms tagged 0 stayed where the potentials put them, and those tagged 2 moved as one body. The undoped stacks' and crystalline oxides' values were calculated beforehand in the DFT code, with the same PAW files. A threshold shift is the vacuum step of a blank, which is the same stack with a layer of HfO₂, less this stack's.", "check_against_measurements": "This method missed its check: for six elements, differences between mean shifts were 0.32 V off, where 0.25 was allowed and predicting no change gives 0.44. That supports a large change's direction, and not its size. The other quantities are unchecked. No measured shift was compared for Zr.", "limits": "There is no silicon channel, gate metal or fixed charge, and the layer was put at the interface by hand. The potentials have no explicit long-range electrostatics. PET-MAD's energies favour large dipoles more than r²SCAN's do, so it probably exaggerates differences between layers. The slab's free faces can set its gap. The melt's height is fixed by an assumed volume for each oxide, which the added thickness mostly repeats.", "note": "This is one small glass. Its step scatters from glass to glass by 0.6 to 1.2 V, depending on the layer, so only the mean of many is a prediction. A state's shares are as the DFT code divides it among the atoms, and another division would give other shares.", "zero_of_the_shifts": "The blank only adds HfO₂ to HfO₂, which should shift nothing, yet its vacuum step lies 0.26 ± 0.05 V from that of the stack with no layer, for an unknown cause. So the zero of these shifts is unsure by about that much, and those from the blank were mostly more negative than the measured ones.", "threshold_shift_of_all_cells_V": {"mean": -0.437, "standard_error": 0.067, "cells": 128, "mean_from_the_stack_with_no_layer": -0.173}, "r2SCAN": {"vacuum_step_hafnia_less_silica_eV": -1.077, "slab_gap_eV": 4.313, "highest_filled_state_shares": {"Si": 0.0, "O": 0.94, "Hf": 0.01, "La": 0.02, "Zr": 0.03}, "lowest_empty_state_shares": {"Si": 0.0, "O": 0.41, "Hf": 0.58, "La": 0.01, "Zr": 0.0}, "threshold_shift_V": -0.319, "largest_force_left_eV_per_angstrom": 0.408, "dopants": {"La": {"effective_coordination_number": 4.92, "oxygen_bond_angstrom": 2.391, "share_of_its_oxygens_on_Si": 0.3, "share_of_its_oxygens_on_Hf": 0.45}, "Zr": {"effective_coordination_number": 4.95, "oxygen_bond_angstrom": 2.06, "share_of_its_oxygens_on_Si": 0.2, "share_of_its_oxygens_on_Hf": 0.4}}, "Si_O_Si_bridges": 45, "oxygens_on_one_Si": 6, "O_O_bonds": 0}, "structure_from_the_learned_potentials": {"cell_angstrom": [10.5, 10.5, 29.0], "elements": "Si O O Si O O O O O O O O O O Si O O O O Si O Si O Si O O O Si O O Si O Si Si O O O O O Si O O Si Si Si Si Si O O O O O O Si Si O O O Si Si Si Si O O O O O O Si Si O O O O Hf O O Hf Hf O O Hf O O O O O Hf Hf O O Hf Hf O O Hf O O O O O Hf O O O Hf Hf Hf O O Hf O O O Hf O O O O O O O O Hf O Hf Hf Hf Hf O O O O O O O O Hf Hf Hf Hf O O O O O La Zr O La O O O O O Zr O Zr O O La Zr O O O La", "tags": "1001111100110100100000001010110110011001000101000001100100111100111110012212212222211111122211212111212122211212122211221122112121112212122211111111111111111111111111", "positions_angstrom": [[5.551, 5.747, 9.832], [6.033, 1.217, 6.291], [3.886, 8.082, 8.607], [3.948, 6.593, 12.225], [1.247, 1.424, 11.941], [0.511, 6.58, 11.81], [10.287, 0.458, 9.787], [6.298, 4.455, 10.48], [4.447, 2.524, 8.017], [1.002, 2.716, 5.254], [3.691, 2.502, 12.637], [7.603, 2.6, 11.529], [8.086, 0.843, 7.977], [1.386, 7.74, 9.653], [3.244, 1.565, 8.547], [6.092, 9.52, 7.823], [3.598, 5.403, 13.204], [9.304, 9.105, 8.026], [6.905, 5.936, 6.019], [1.547, 9.244, 5.858], [5.449, 5.414, 8.27], [9.769, 4.477, 8.487], [0.288, 3.91, 7.386], [2.596, 6.413, 5.981], [8.679, 5.306, 14.922], [10.462, 9.365, 5.579], [7.868, 10.088, 10.093], [6.982, 0.121, 6.993], [3.044, 7.917, 12.551], [4.146, 6.015, 10.667], [2.14, 1.703, 5.869], [9.439, 8.253, 10.821], [6.096, 8.141, 11.201], [4.805, 9.402, 8.794], [7.857, 9.764, 5.925], [8.663, 3.476, 9.198], [9.395, 0.025, 12.236], [8.753, 5.523, 7.796], [1.642, 5.239, 5.383], [2.896, 1.484, 11.724], [5.622, 3.816, 6.118], [9.032, 7.354, 5.962], [8.516, 5.862, 6.232], [0.277, 0.289, 11.374], [4.952, 2.414, 6.467], [8.515, 9.448, 11.407], [9.152, 8.893, 6.39], [4.192, 6.049, 5.961], [2.104, 0.169, 5.317], [2.278, 7.878, 5.276], [9.487, 4.816, 5.371], [2.988, 1.817, 10.112], [1.077, 9.379, 11.557], [5.515, 5.344, 6.634], [2.284, 7.912, 8.358], [5.271, 9.276, 10.379], [2.138, 6.531, 7.536], [2.01, 1.713, 7.505], [8.974, 10.414, 8.95], [0.536, 7.963, 10.984], [10.276, 5.172, 11.374], [7.861, 3.829, 10.582], [3.814, 0.082, 8.385], [1.738, 9.137, 7.461], [0.189, 4.937, 9.784], [8.64, 5.117, 11.275], [6.507, 7.061, 10.061], [3.505, 0.01, 12.091], [3.397, 9.399, 13.277], [0.465, 4.179, 5.796], [3.65, 2.209, 5.519], [3.89, 3.117, 16.381], [7.2, 10.002, 23.68], [1.952, 2.991, 23.697], [7.48, 8.254, 19.625], [1.952, 9.995, 23.685], [4.395, 6.488, 23.746], [2.254, 8.184, 19.581], [5.824, 2.991, 22.206], [9.639, 2.995, 23.743], [7.199, 2.998, 23.673], [0.579, 9.996, 22.213], [9.641, 6.498, 23.737], [0.75, 4.766, 18.146], [3.536, 8.475, 17.878], [1.003, 1.607, 18.031], [3.371, 3.143, 19.36], [5.001, 2.756, 17.993], [7.265, 4.74, 19.566], [1.952, 6.498, 23.696], [4.395, 2.986, 23.741], [0.581, 2.997, 22.222], [2.128, 4.717, 19.659], [8.582, 6.457, 19.982], [9.964, 4.746, 21.928], [4.792, 9.974, 18.617], [1.988, 8.243, 21.733], [0.854, 9.989, 19.84], [0.148, 4.216, 12.614], [7.676, 10.194, 15.561], [7.236, 8.245, 21.728], [9.948, 6.435, 18.556], [9.963, 8.247, 21.922], [0.834, 6.481, 20.137], [1.991, 4.748, 21.74], [8.494, 8.246, 23.31], [3.244, 1.238, 23.318], [7.539, 1.23, 19.608], [6.069, 6.544, 19.962], [7.238, 4.753, 21.724], [2.243, 1.312, 19.576], [4.395, 9.988, 23.744], [8.91, 8.157, 18.037], [9.641, 9.996, 23.736], [8.491, 1.246, 23.307], [7.235, 1.246, 21.722], [7.406, 2.592, 14.408], [3.606, 6.187, 16.457], [9.963, 1.249, 21.923], [4.708, 1.239, 21.922], [9.811, 2.88, 16.101], [0.574, 9.978, 16.481], [4.713, 4.742, 21.931], [3.244, 8.238, 23.319], [6.097, 2.954, 20.002], [4.94, 6.709, 17.937], [8.491, 4.746, 23.31], [10.097, 9.869, 18.199], [5.825, 9.992, 22.211], [0.86, 2.997, 20.106], [6.098, 9.971, 20.175], [8.604, 4.945, 17.9], [1.988, 1.251, 21.734], [4.712, 8.24, 21.928], [8.591, 9.98, 19.811], [7.201, 6.497, 23.689], [8.936, 1.146, 17.956], [0.582, 6.496, 22.219], [5.83, 6.492, 22.216], [3.247, 4.739, 23.324], [10.026, 3.04, 18.21], [8.609, 3.039, 19.676], [6.114, 0.978, 18.147], [0.908, 7.913, 18.079], [7.259, 8.808, 12.19], [6.082, 8.451, 18.124], [1.943, 7.991, 15.906], [3.331, 4.685, 15.138], [2.256, 9.803, 14.362], [5.847, 3.279, 12.867], [3.578, 0.999, 17.935], [3.319, 6.361, 19.372], [6.384, 6.652, 16.386], [3.339, 9.97, 20.006], [1.25, 5.897, 15.107], [7.083, 4.779, 15.983], [5.691, 4.777, 18.121], [8.046, 1.596, 15.91], [5.461, 7.248, 12.421], [6.89, 2.937, 16.969], [2.054, 1.311, 15.874], [0.006, 4.429, 14.606], [4.72, 9.215, 14.21], [1.754, 3.334, 14.888], [5.481, 4.583, 14.797], [6.7, 8.39, 14.835]]}, "structure_after_r2SCAN": {"cell_angstrom": [10.5, 10.5, 29.0], "elements": "Si O O Si O O O O O O O O O O Si O O O O Si O Si O Si O O O Si O O Si O Si Si O O O O O Si O O Si Si Si Si Si O O O O O O Si Si O O O Si Si Si Si O O O O O O Si Si O O O O Hf O O Hf Hf O O Hf O O O O O Hf Hf O O Hf Hf O O Hf O O O O O Hf O O O Hf Hf Hf O O Hf O O O Hf O O O O O O O O Hf O Hf Hf Hf Hf O O O O O O O O Hf Hf Hf Hf O O O O O La Zr O La O O O O O Zr O Zr O O La Zr O O O La", "tags": "1001111100110100100000001010110110011001000101000001100100111100111110012212212222211111122211212111212122211212122211221122112121112212122211111111111111111111111111", "positions_angstrom": [[5.532, 5.62, 9.849], [6.033, 1.217, 6.291], [3.886, 8.082, 8.607], [3.886, 6.581, 12.125], [1.119, 1.412, 11.934], [0.503, 6.56, 11.819], [10.256, 0.451, 9.77], [6.274, 4.304, 10.44], [4.447, 2.524, 8.017], [1.002, 2.716, 5.254], [3.403, 2.844, 12.482], [7.738, 2.476, 11.37], [8.086, 0.843, 7.977], [1.386, 7.726, 9.646], [3.244, 1.565, 8.547], [6.092, 9.52, 7.823], [3.208, 5.785, 13.312], [9.304, 9.105, 8.026], [6.905, 5.936, 6.019], [1.547, 9.244, 5.858], [5.449, 5.414, 8.27], [9.769, 4.477, 8.487], [0.288, 3.91, 7.386], [2.596, 6.413, 5.981], [8.39, 4.844, 14.632], [10.462, 9.365, 5.579], [7.852, 10.04, 10.089], [6.982, 0.121, 6.993], [3.217, 8.079, 12.045], [4.107, 5.849, 10.655], [2.14, 1.703, 5.869], [9.445, 8.201, 10.78], [6.058, 8.037, 11.185], [4.805, 9.402, 8.794], [7.857, 9.764, 5.925], [8.688, 3.46, 9.171], [9.341, -0.05, 12.218], [8.753, 5.523, 7.796], [1.642, 5.239, 5.383], [2.715, 1.66, 11.688], [5.622, 3.816, 6.118], [9.032, 7.354, 5.962], [8.516, 5.862, 6.232], [0.204, 0.246, 11.344], [4.952, 2.414, 6.467], [8.487, 9.346, 11.387], [9.152, 8.893, 6.39], [4.192, 6.049, 5.961], [2.104, 0.169, 5.317], [2.278, 7.878, 5.276], [9.487, 4.816, 5.371], [2.897, 1.857, 10.08], [1.049, 9.371, 11.539], [5.515, 5.344, 6.634], [2.284, 7.912, 8.358], [5.289, 9.246, 10.384], [2.138, 6.531, 7.536], [2.01, 1.713, 7.505], [8.95, 10.399, 8.949], [0.54, 7.936, 10.97], [10.254, 5.168, 11.309], [7.862, 3.816, 10.545], [3.814, 0.082, 8.385], [1.738, 9.137, 7.461], [0.193, 5.004, 9.732], [8.61, 5.131, 11.206], [6.455, 6.964, 10.048], [3.537, 0.304, 12.165], [3.508, 9.39, 13.046], [0.465, 4.179, 5.796], [3.65, 2.209, 5.519], [3.752, 2.328, 15.739], [6.912, 9.233, 23.135], [1.664, 2.222, 23.152], [7.205, 7.495, 19.047], [1.664, 9.227, 23.14], [4.108, 5.719, 23.201], [1.966, 7.427, 19.059], [5.537, 2.222, 21.661], [9.352, 2.226, 23.198], [6.912, 2.23, 23.128], [0.292, 9.228, 21.668], [9.353, 5.729, 23.192], [0.484, 3.999, 17.651], [3.269, 7.688, 17.349], [0.647, 0.715, 17.646], [3.067, 2.401, 18.774], [4.732, 1.982, 17.421], [6.989, 3.974, 19.03], [1.664, 5.729, 23.151], [4.108, 2.217, 23.196], [0.294, 2.228, 21.677], [1.875, 3.994, 19.123], [8.314, 5.717, 19.382], [9.677, 3.977, 21.383], [4.504, 9.209, 18.062], [1.7, 7.475, 21.188], [0.582, 9.193, 19.365], [0.111, 4.052, 12.382], [7.747, 9.632, 14.961], [6.949, 7.476, 21.183], [9.686, 5.694, 17.951], [9.675, 7.478, 21.377], [0.538, 5.738, 19.578], [1.703, 3.98, 21.195], [8.207, 7.477, 22.765], [2.956, 0.47, 22.774], [7.226, 0.463, 19.08], [5.795, 5.804, 19.402], [6.95, 3.985, 21.179], [1.998, 0.535, 19.081], [4.107, 9.22, 23.199], [8.616, 7.416, 17.439], [9.353, 9.227, 23.191], [8.203, 0.477, 22.762], [6.947, 0.478, 21.177], [7.537, 2.249, 14.085], [3.293, 5.266, 16.043], [9.676, 0.48, 21.378], [4.42, 0.47, 21.377], [9.751, 2.138, 15.735], [0.247, 9.261, 15.913], [4.426, 3.973, 21.386], [2.956, 7.469, 22.774], [5.799, 2.176, 19.458], [4.636, 5.915, 17.404], [8.204, 3.977, 22.766], [9.868, 9.129, 17.669], [5.538, 9.223, 21.666], [0.587, 2.251, 19.588], [5.81, 9.188, 19.617], [8.348, 4.115, 17.412], [1.7, 0.482, 21.189], [4.424, 7.471, 21.383], [8.31, 9.217, 19.242], [6.914, 5.728, 23.145], [8.644, 0.452, 17.482], [0.294, 5.728, 21.674], [5.543, 5.723, 21.671], [2.959, 3.97, 22.779], [9.779, 2.299, 17.875], [8.308, 2.274, 19.252], [5.826, 0.195, 17.596], [0.627, 7.229, 17.557], [7.248, 8.663, 12.138], [5.831, 7.725, 17.494], [1.735, 7.321, 15.356], [3.229, 3.956, 14.48], [2.328, 9.432, 14.137], [5.862, 2.13, 12.578], [3.28, 0.257, 17.42], [3.052, 5.62, 18.903], [5.986, 5.858, 15.817], [3.075, 9.205, 19.474], [0.621, 5.43, 15.006], [6.809, 4.027, 15.442], [5.431, 4.002, 17.596], [7.993, 0.966, 15.508], [5.457, 7.067, 12.386], [6.62, 2.172, 16.45], [1.66, 0.786, 15.486], [-0.316, 3.888, 14.354], [4.908, 9.258, 13.826], [1.515, 2.872, 14.484], [5.316, 3.811, 14.063], [6.564, 7.813, 14.676]]}, "run_times": ["melt and quench of 2 cells with the learned potential PET-MAD, 64 runs (166 atoms): 2,901 to 5,282 s each on 4 vCPUs (AMD EPYC, Intel Xeon).", "r²SCAN relaxation, 128 runs (166 atoms): 140 to 1,942 s each on 16 vCPUs (AMD EPYC, Intel Xeon).", "HSE06 single point, 4 runs (166 atoms): 425 to 568 s each on 16 vCPUs (AMD EPYC)."]}